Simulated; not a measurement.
{"formula": "Sr3MoO6", "space_group": "P2_1/c", "property": "point defect", "of": {"defect": "O vacancy", "site_is_one_of": [["O", "4e", 0.1805, 0.0465, 0.2828], ["O", "4e", 0.2752, 0.6727, 0.0449], ["O", "4e", 0.3989, 0.2369, 0.0646]]}, "method": {"name": "HSE06 supercell at one k-point, with the atoms held where r²SCAN left them after a search in PBEsol, and corrected for its size", "program": "VASP 6.6.1, with our DFT code for the band gap and the permittivities, and pydefect 0.10.1 for the correction", "known_error": "Seven anion vacancies' levels were 0.5 eV from measured ones on average."}, "notes": ["Charges from +2 to 0 were calculated, in a supercell of 80 atoms whose images lie 11.6 Å apart. There, at one mean-value k-point, away from Γ, VASP relaxed six defect structures with PBEsol, and then, with r²SCAN, the best at each charge that the defect held. A relaxation stops, often at its first step in the second functional, once it is predicted to gain under 4 meV more in the first or 8 meV in the second, and that gain is counted. One that runs out of steps may have up to 50 meV left. The size correction (after Kumagai and Oba) uses a static permittivity of 21 to 29 by axis.", "In such a compound of Mo, HSE06's gap may be too wide as well as too narrow, and the levels' depths err with it.", "The remaining notes are on the crystal's structure and ground state.", "The gap in r²SCAN is typically 20 to 30% too narrow, by our tests."], "caution": "Some of these results are doubtful; see the notes after them.", "values": {"host_band_gap_eV": 3.69, "stable_charges": [2, 1, 0], "further_charges_may_be_stable": true, "transition_levels": [{"charges": "+2/+1", "above_valence_band_eV": 3.06, "below_conduction_band_eV": 0.64}, {"charges": "+1/0", "above_valence_band_eV": null, "below_conduction_band_eV": null}]}, "structure": {"cell": {"a": 5.809, "b": 6.07, "c": 10.154, "beta": 124.84}, "sites": [["Sr", "2a", 0, 0, 0], ["Sr", "4e", 0.2598, 0.0532, 0.7453], ["Mo", "2d", 0.5, 0, 0.5], ["O", "4e", 0.1805, 0.0465, 0.2828], ["O", "4e", 0.2752, 0.6727, 0.0449], ["O", "4e", 0.3989, 0.2369, 0.0646]], "relaxed_in": "r²SCAN", "starting_structure": "a calculated one from the Alexandria database"}, "ground_state": {"method": "r²SCAN", "program": "our DFT code", "energy_above_hull_meV_per_atom": 13, "magnetic_order": "none"}, "notes_on_the_results": {"notes": ["From another starting structure this defect rearranged the whole cell, so a lower form exists, its energies are upper limits, and its levels may be wrong.", "VASP then ran HSE06 on two of the defect's structures and on the perfect cell, with the atoms held. Those are the states that were stable in r²SCAN or might become so, and the hybrid hasn't tested any other charge. The valence-band top is the perfect cell's highest level, moved by r²SCAN's step from its k-point to the true top, and the gap of 3.7 eV is HSE06's by our DFT code.", "As the Fermi level rises through the gap, the defect's charge goes from +2 to +1, then 0. (+2/+1) lies 3.06 eV above the valence-band top and 0.64 eV below the conduction-band bottom. (+1/0) isn't settled: at a charge of 0, a further electron may well be held like the one before it, but this method can't show by how much. It isn't known whether the defect can turn negative.", "Counting from the valence-band top, the study from r²SCAN's energies, in the same gap, has (+2/+1) at 2.55 eV; (+1/0) not settled. That study's energy at a charge of +1 isn't plain r²SCAN's, whose self-interaction tends to spread a carrier. The trapped electron's energy is taken from its orbital, as calculated in the same structure without that carrier.", "At a charge of +2, its nearest Mo (at first 1.93 Å away) moves about 0.2 Å outwards. At a charge of +1, with one unpaired electron and 85% of the atoms' spin on one Mo, its nearest Mo (at first 1.93 Å away) moves about 0.25 Å outwards.", "With self-interaction taken out, the study in r²SCAN traps an electron 1.14 eV from the conduction-band bottom, at a charge of +1. Methods can differ by half an eV or more on such a carrier, even on one structure.", "It didn't settle on every site, so a lower one may have been missed.", "The remaining notes are on the crystal's structure and ground state.", "The crystal lies 13 meV per atom above another structure of this formula, one built by analogy with a form of Sr₃WO₆, in space group P1."]}, "run_times": {"this_property": ["Our DFT code, r²SCAN single point (20 atoms, 36 k-points): 10 s on 4 vCPUs (AMD EPYC).", "Our DFT code, HSE06 single point with band energies (20 atoms, 36 k-points, bands at 5 k-points): 2.2 min on 16 vCPUs (AMD EPYC).", "Our DFT code, r²SCAN single point with band energies (20 atoms, 64 k-points, bands at 4 k-points): 16 s on 4 vCPUs (AMD EPYC).", "Our DFT code, r²SCAN DFPT Γ-point phonons, permittivity and Born charges with their ground state (20 atoms, 60 k-points, further k-points of its own for the field's response): 72 s on 16 vCPUs (AMD EPYC).", "pydefect, finite-size charge corrections, 12 runs: 2 to 3 s each on 4 vCPUs, summing to 26 s.", "Its runs, timed or not, include those on the perfect crystal, and the semilocal search for the defect's structures."]}}